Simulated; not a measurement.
{"title": "Electromigration barriers: the Si vacancy on ZrSi2(001)", "crystal": {"formula": "ZrSi2", "structure": "C49", "space group": "Cmcm (63)", "r²SCAN conventional cell's edges in Å, and its angles": [3.688, 14.866, 3.666, 90.0, 90.0, 90.0]}, "face": "An ideal cut, bare and relaxed, with no search for a reconstruction or segregation. It has Si and Zr outermost.", "method": "Plane-wave PAW DFT, in a periodic slab of 90 atoms, 9.3 Å thick, with its lowest layers held, about 15 Å of vacuum and a dipole correction, at the perfect crystal's lattice at 0 K, with no spin–orbit coupling or zero-point energy. The learned potential PET-MAD proposed the starting structures, and gives none of the values. Structures and vibrations are r²SCAN's, without spin, with 0.25 eV of Gaussian smearing and k-points about 0.21 Å⁻¹ apart. Energies are single points on an interpolated mesh that is twice as fine, extrapolated from 0.15 eV of smearing to none, each with a search for lower electronic and magnetic states at 0.27 Å⁻¹. PBEsol and RPBE take those structures, scaled to their own volumes of the crystal. The smooth cutoff's middle is 360 eV in r²SCAN and 360 eV in the others. The vibrations of the saddle of hop 6 were run separately, in 5 minutes on an H100, and aren't among its listed runs.", "lab_check": "This method missed its lab check. The main method differed from 11 measured barriers of a metal's own adatom, on faces of Al, Cu, Ir, Rh and W, by 22% on average (9 too high), and gave no value for 1 more. Our limit for passing is 20%. Vacancies, formation energies and compounds' faces are unchecked.", "our_tests": "In r²SCAN, on pure metals, larger slabs moved 47 defects' easiest barriers on average by 5% of their mean size (0.29 eV at most, and 8 by over 10%), their formation energies by 10% (0.22 eV, and 22), and 39 activation energies by 4% (0.28 eV, and 7). Denser k-points moved barriers and activation energies by under 1% on average, and δD's prefactor by up to twofold. Compounds' faces weren't tested so. A search can miss a lower form or route. ", "about": "As this defect travels it carries 1 Si atom the other way. A migration barrier is the highest saddle of the lowest route found on which the defect advances without end, over the lowest form that has the same atoms, which needn't lie on that route. How much it carries depends on its number too, so the activation energy adds its formation energy, with atoms taken from or given to the bulk. That is an effective energy at 300 °C, with the chemical potentials that the bulk's single defects set at the exact composition. δD is its number per area in equilibrium, with its vibrations' entropy, times its diffusion coefficient and an atom's volume, on a terrace with no steps or thermal expansion. Neither δD nor the activation energy is given where it forms for under 0.15 eV in this slab, since a face with so cheap a defect wouldn't stay as it was cut. Rates are from classical harmonic transition-state theory, with the forms in equilibrium with each other, and are poor for barriers under about 0.15 eV. All methods use r²SCAN's vibrations of all the free atoms, in which any mode under 1.0 THz counts as that, but for a saddle's unstable one. Diffusion is that of a walk on the listed hops. A hop with no prefactor of its own takes that of r²SCAN's limiting one, and a form with no vibrations of its own takes the entropy of r²SCAN's lowest. The walk's count of parallel paths can be threefold off. The temperatures stand for a working chip, an accelerated test and the hottest step in making its wiring, at zero pressure. The current's force isn't calculated here. Lengths are in Å, volumes in Å³, charges in e and moments in μB. Bader charges are rough, and are left out where the program found their basins unstable.", "search": {"about": "The potential tried hops of near atoms of either element into an empty site, and of two in a chain where one alone fell back. The defect had to stay within about 5 Å across, with at most three further misplaced atoms or empty sites, and no deeper than 1.6 Å. It sought no saddle over 7 eV. r²SCAN screened the likely hops by single points, and refined the lowest routes by climbing-image elastic bands.", "on the potential": {"forms": 17, "elastic bands": 80}, "in r²SCAN": {"single points": 26, "relaxations": 5, "elastic bands": 7}}, "supercell": [[9.2195, 7.4329, 0.0], [-9.2195, 7.4329, 0.0], [0.0, 0.0, 24.0]], "top layers of the clean face, in r²SCAN": {"Si": {"mean Bader charge": -0.67}, "Zr": {"mean Bader charge": 1.45}}, "forms, with energies over each method's lowest": [{"form": 1, "energy, eV": {"r²SCAN": 0.0, "PBEsol": 0.0, "RPBE": 0.0}, "in r²SCAN": {"parts": [{"part": "Si vacancy", "site's depth under the top": 0.0, "neighbours": {"Si": "1 at 2.13", "Zr": "2 at 2.85, 2 at 2.89"}, "neighbours in the perfect cell": {"Si": "1 at 2.35", "Zr": "2 at 2.77, 2 at 2.83"}, "neighbours' mean Bader charges": {"Si": -1.21, "Zr": 1.45}}], "structure": {"elements, in order": "Si30Zr15Si29Zr15", "positions": [[7.3756, 6.6646, 6.5], [-3.6878, 11.1458, 6.5], [-3.6878, 8.2012, 8.3332], [-1.8439, 11.1529, 8.3332], [7.3756, 6.6646, 10.1664], [-3.6878, 11.1458, 10.1664], [-7.3756, 6.6646, 6.5], [0.0, 11.1458, 6.5], [0.0, 8.2012, 8.3332], [1.8439, 11.1529, 8.3332], [-7.3756, 6.6646, 10.1664], [0.0, 11.1458, 10.1664], [3.6878, 6.6646, 6.5], [1.8439, 3.7129, 6.5], [-7.3756, 8.2012, 8.3332], [3.6878, 3.72, 8.3332], [3.6878, 6.6646, 10.1664], [1.8439, 3.7129, 10.1664], [-3.6878, 6.6646, 6.5], [3.6878, 11.1458, 6.5], [3.6878, 8.2012, 8.3332], [-3.6878, 3.72, 8.3332], [-3.6878, 6.6646, 10.1664], [3.6878, 11.1458, 10.1664], [0.0, 6.6646, 6.5], [-1.8439, 3.7129, 6.5], [7.3756, 8.2012, 8.3332], [0.0, 3.72, 8.3332], [0.0, 6.6646, 10.1664], [-1.8439, 3.7129, 10.1664], [-1.8439, 9.0073, 6.5], [5.5317, 5.8585, 8.3332], [-1.8439, 9.0073, 10.1664], [1.8439, 9.0073, 6.5], [0.0, 13.2914, 8.3332], [1.8439, 9.0073, 10.1664], [-5.5317, 9.0073, 6.5], [1.8439, 5.8585, 8.3332], [-5.5317, 9.0073, 10.1664], [5.5317, 9.0073, 6.5], [-5.5317, 5.8585, 8.3332], [5.5317, 9.0073, 10.1664], [0.0, 1.5744, 6.5], [-1.8439, 5.8585, 8.3332], [0.0, 1.5744, 10.1664], [-3.6878, 8.1757, 12.036], [-1.8369, 11.1397, 11.9806], [7.3761, 6.6604, 13.8307], [-3.6875, 11.1262, 13.9553], [-1.822, 11.2119, 15.5518], [0.0073, 8.1955, 12.011], [1.8529, 11.138, 11.9836], [-7.3753, 6.6593, 13.8207], [-0.0021, 11.1466, 13.8984], [-0.08, 7.9514, 15.7882], [1.8418, 11.2021, 15.5373], [-7.3827, 8.1955, 12.011], [3.6807, 3.7069, 11.9804], [3.6874, 6.6598, 13.8308], [1.8461, 3.7137, 13.8985], [-7.2955, 7.951, 15.7885], [3.6661, 3.779, 15.5517], [3.6887, 8.2006, 12.0245], [-3.6877, 3.7071, 11.9915], [-3.6877, 6.8375, 13.9861], [3.6824, 11.1351, 13.8901], [3.6813, 7.9501, 15.7936], [-3.6876, 3.7984, 15.5343], [7.3748, 8.2009, 12.0244], [-0.0089, 3.7051, 11.9836], [-0.0002, 6.659, 13.8208], [-1.8381, 3.7021, 13.8901], [7.3823, 7.9503, 15.7937], [0.0023, 3.7689, 15.5374], [5.5317, 5.8703, 11.9996], [-1.8164, 8.9791, 13.8721], [5.5318, 5.8973, 15.6044], [0.0011, 13.3046, 11.996], [1.8302, 8.9492, 13.9196], [0.0017, 13.335, 15.5883], [1.8427, 5.8718, 11.9961], [-5.5591, 8.9792, 13.8721], [1.8423, 5.9019, 15.589], [-5.518, 5.8743, 12.0142], [5.5317, 8.9474, 13.9203], [-5.5845, 5.8274, 15.5553], [-1.8575, 5.8743, 12.0143], [0.014, 1.5163, 13.9196], [-1.7907, 5.8272, 15.556]]}}}, {"form": 2, "energy, eV": {"r²SCAN": 0.38, "PBEsol": 0.33, "RPBE": 0.32}, "in r²SCAN": {"parts": [{"part": "Si vacancy", "site's depth under the top": 0.3}]}}, {"form": 3, "energy, eV": {"r²SCAN": 0.55, "PBEsol": 0.67, "RPBE": 0.56}, "in r²SCAN": {"parts": [{"part": "Si vacancy", "site's depth under the top": 0.0}], "other atoms far off any site, with that distance": [["Si", 1.99]]}}, {"form": 4, "energy, eV": {"r²SCAN": 0.65, "PBEsol": 0.79, "RPBE": 0.64}, "in r²SCAN": {"parts": [{"part": "Si vacancy", "site's depth under the top": 0.3}], "other atoms far off any site, with that distance": [["Si", 2.02]]}}, {"form": 5, "energy, eV": {"r²SCAN": 0.77, "PBEsol": 0.85, "RPBE": 0.74}, "in r²SCAN": {"parts": [{"part": "Si vacancy", "site's depth under the top": 0.0}], "other atoms far off any site, with that distance": [["Si", 1.85]]}}], "hops, with energies likewise": [{"hop": 1, "from form": 3, "to form": 1, "moves": ["Si goes 1.99 Å, from off the sites to Si's site"], "saddle, eV": {"r²SCAN": 0.85, "PBEsol": 0.82, "RPBE": 0.77}}, {"hop": 2, "from form": 1, "to form": 5, "moves": ["Si goes 1.87 Å, from Si's site to off the sites"], "saddle, eV": {"r²SCAN": 0.86, "RPBE": 0.81}}, {"hop": 3, "from form": 2, "to form": 4, "moves": ["Si goes 2.04 Å, from Si's site to off the sites"], "saddle, eV": {"r²SCAN": 0.98, "PBEsol": 0.96, "RPBE": 0.88}, "r²SCAN Vineyard prefactor from form 1, THz": 17.0}, {"hop": 4, "from form": 2, "to form": 5, "moves": ["Si goes 2.49 Å, from Si's site to off the sites"], "saddle, eV": {"r²SCAN": 1.48, "PBEsol": 1.38, "RPBE": 1.32}}, {"hop": 5, "from form": 2, "to form": 1, "moves": ["Si goes 4.07 Å, from Si's site to Si's site"], "saddle, eV": {"r²SCAN": 2.52, "PBEsol": 2.68, "RPBE": 2.3}, "r²SCAN Vineyard prefactor from form 1, THz": 33.0}, {"hop": 6, "from form": 4, "to form": 3, "moves": ["Si goes 4.06 Å, from Si's site to Si's site"], "saddle, eV": {"r²SCAN": 2.64, "PBEsol": 2.95, "RPBE": 2.49}, "r²SCAN Vineyard prefactor from form 1, THz": 81.0}], "directions": {"along [100]": {"the hops in one period of r²SCAN's route, each in some orientation and sense": [3, 3], "limiting hop": {"r²SCAN": 3, "PBEsol": 3, "RPBE": 3}, "migration barrier, eV": {"r²SCAN": 0.98, "PBEsol": 0.96, "RPBE": 0.88, "spread": "0.09 eV, or 10% of their mean size"}, "form 1 isn't on this route, whose barrier from its own lowest form is, in eV": {"r²SCAN": 0.59, "PBEsol": 0.63, "RPBE": 0.57}, "activation energy, with its formation, eV": {"r²SCAN": 1.87, "PBEsol": 1.93, "RPBE": 1.72, "spread": "0.21 eV, or 11% of their mean size"}, "rates": {"r²SCAN unstable mode, i THz": 4.2, "r²SCAN Vineyard prefactor from form 1, in the fixed cell, THz": 17.0, "log10 of the passages over one such saddle each way, per second, over the number of defects in the lowest form": {"100 °C": {"r²SCAN": 0.0, "PBEsol": 0.3, "RPBE": 1.3, "spread": 1.3}, "300 °C": {"r²SCAN": 4.6, "PBEsol": 4.8, "RPBE": 5.5, "spread": 0.9}, "400 °C": {"r²SCAN": 5.9, "PBEsol": 6.1, "RPBE": 6.6, "spread": 0.7}}}, "log10 of the defect's own diffusion coefficient at 300 °C, in cm²/s": {"r²SCAN": -10.5, "PBEsol": -10.4, "RPBE": -9.7}, "log10 of δD, in cm³/s": {"100 °C": {"r²SCAN": -35.2, "PBEsol": -36.1, "RPBE": -33.3, "spread": 2.8}, "300 °C": {"r²SCAN": -26.4, "PBEsol": -27.0, "RPBE": -25.1, "spread": 1.9}, "400 °C": {"r²SCAN": -23.9, "PBEsol": -24.4, "RPBE": -22.9, "spread": 1.5}}, "limiting saddle, in r²SCAN": {"moving atoms": [{"element": "Si", "off the straight line": 0.16, "neighbours": {"Si": "1 at 2.34, 1 at 2.87", "Zr": "1 at 2.74, 1 at 2.75"}, "Bader charge": -0.49}], "structure": {"elements, in order": "Si30Zr15Si29Zr15", "positions": [[7.3756, 6.6646, 6.5], [-3.6878, 11.1458, 6.5], [-3.6878, 8.2012, 8.3332], [-1.8439, 11.1529, 8.3332], [7.3756, 6.6646, 10.1664], [-3.6878, 11.1458, 10.1664], [-7.3756, 6.6646, 6.5], [0.0, 11.1458, 6.5], [0.0, 8.2012, 8.3332], [1.8439, 11.1529, 8.3332], [-7.3756, 6.6646, 10.1664], [0.0, 11.1458, 10.1664], [3.6878, 6.6646, 6.5], [1.8439, 3.7129, 6.5], [-7.3756, 8.2012, 8.3332], [3.6878, 3.72, 8.3332], [3.6878, 6.6646, 10.1664], [1.8439, 3.7129, 10.1664], [-3.6878, 6.6646, 6.5], [3.6878, 11.1458, 6.5], [3.6878, 8.2012, 8.3332], [-3.6878, 3.72, 8.3332], [-3.6878, 6.6646, 10.1664], [3.6878, 11.1458, 10.1664], [0.0, 6.6646, 6.5], [-1.8439, 3.7129, 6.5], [7.3756, 8.2012, 8.3332], [0.0, 3.72, 8.3332], [0.0, 6.6646, 10.1664], [-1.8439, 3.7129, 10.1664], [-1.8439, 9.0073, 6.5], [5.5317, 5.8585, 8.3332], [-1.8439, 9.0073, 10.1664], [1.8439, 9.0073, 6.5], [0.0, 13.2914, 8.3332], [1.8439, 9.0073, 10.1664], [-5.5317, 9.0073, 6.5], [1.8439, 5.8585, 8.3332], [-5.5317, 9.0073, 10.1664], [5.5317, 9.0073, 6.5], [-5.5317, 5.8585, 8.3332], [5.5317, 9.0073, 10.1664], [0.0, 1.5744, 6.5], [-1.8439, 5.8585, 8.3332], [0.0, 1.5744, 10.1664], [-3.6867, 8.2158, 12.0241], [-1.8624, 11.1297, 12.0244], [7.3578, 6.6158, 13.8444], [-3.7021, 11.1553, 13.8947], [-3.695, 7.9293, 15.8021], [-0.0116, 8.2238, 12.0134], [1.8411, 11.1326, 12.011], [-7.3538, 6.6476, 13.831], [0.0011, 11.1581, 13.7142], [0.0693, 8.0503, 15.8372], [1.0457, 10.7452, 15.7686], [-7.3796, 8.1954, 12.027], [3.7112, 3.7006, 12.0319], [3.664, 6.6759, 13.8033], [1.8136, 3.7112, 13.8993], [-7.3867, 7.8836, 15.8126], [3.6686, 3.7807, 15.5248], [3.7046, 8.2135, 11.999], [-3.7141, 3.7007, 12.032], [-3.6622, 6.6697, 13.8264], [3.7075, 11.1357, 13.8953], [3.6689, 7.9462, 15.7814], [-3.681, 3.7895, 15.5498], [7.3759, 8.1798, 12.0338], [-0.0037, 3.7014, 12.0004], [-0.0003, 6.7376, 13.8496], [-1.8337, 3.7164, 13.9218], [7.375, 7.84, 15.8296], [-0.0054, 3.7783, 15.5606], [5.5321, 5.8596, 11.995], [-1.8586, 8.973, 13.9062], [5.4093, 5.9031, 15.5712], [-0.0012, 13.2974, 12.0041], [1.8778, 8.948, 13.8563], [0.0451, 13.2884, 15.5646], [1.8296, 5.8699, 11.9943], [-5.5526, 8.9428, 13.9356], [1.8217, 5.8893, 15.575], [-5.5255, 5.869, 12.0056], [5.542, 8.939, 13.9264], [-5.4603, 5.887, 15.5805], [-1.8379, 5.8746, 12.0004], [-0.0117, 1.4977, 13.9276], [-1.8157, 5.9084, 15.596]]}}}, "across [100]": {"the hops in one period of r²SCAN's route, each in some orientation and sense": [5, 2, 4], "limiting hop": {"r²SCAN": 5, "PBEsol": 5, "RPBE": 5}, "migration barrier, eV": {"r²SCAN": 2.52, "PBEsol": 2.68, "RPBE": 2.3, "spread": "0.38 eV, or 15% of their mean size"}, "activation energy, with its formation, eV": {"r²SCAN": 3.41, "PBEsol": 3.65, "RPBE": 3.14, "spread": "0.51 eV, or 15% of their mean size"}, "rates": {"r²SCAN unstable mode, i THz": 2.6, "r²SCAN Vineyard prefactor from form 1, in the fixed cell, THz": 33.0, "log10 of the passages over one such saddle each way, per second, over the number of defects in the lowest form": {"100 °C": {"r²SCAN": -20.5, "PBEsol": -22.6, "RPBE": -17.5, "spread": 5.1}, "300 °C": {"r²SCAN": -8.6, "PBEsol": -10.0, "RPBE": -6.7, "spread": 3.3}, "400 °C": {"r²SCAN": -5.4, "PBEsol": -6.5, "RPBE": -3.7, "spread": 2.8}}}, "log10 of the defect's own diffusion coefficient at 300 °C, in cm²/s": {"r²SCAN": -22.8, "PBEsol": -24.3, "RPBE": -20.9}, "log10 of δD, in cm³/s": {"100 °C": {"r²SCAN": -54.8, "PBEsol": -58.1, "RPBE": -51.2, "spread": 6.9}, "300 °C": {"r²SCAN": -38.6, "PBEsol": -40.9, "RPBE": -36.3, "spread": 4.6}, "400 °C": {"r²SCAN": -34.1, "PBEsol": -36.1, "RPBE": -32.2, "spread": 3.9}}, "limiting saddle, in r²SCAN": {"moving atoms": [{"element": "Si", "off the straight line": 1.52, "neighbours": {"Zr": "2 at 2.57", "Si": "1 at 3.23"}, "Bader charge": -0.71}], "structure": {"elements, in order": "Si30Zr15Si29Zr15", "positions": [[7.3756, 6.6646, 6.5], [-3.6878, 11.1458, 6.5], [-3.6878, 8.2012, 8.3332], [-1.8439, 11.1529, 8.3332], [7.3756, 6.6646, 10.1664], [-3.6878, 11.1458, 10.1664], [-7.3756, 6.6646, 6.5], [0.0, 11.1458, 6.5], [0.0, 8.2012, 8.3332], [1.8439, 11.1529, 8.3332], [-7.3756, 6.6646, 10.1664], [0.0, 11.1458, 10.1664], [3.6878, 6.6646, 6.5], [1.8439, 3.7129, 6.5], [-7.3756, 8.2012, 8.3332], [3.6878, 3.72, 8.3332], [3.6878, 6.6646, 10.1664], [1.8439, 3.7129, 10.1664], [-3.6878, 6.6646, 6.5], [3.6878, 11.1458, 6.5], [3.6878, 8.2012, 8.3332], [-3.6878, 3.72, 8.3332], [-3.6878, 6.6646, 10.1664], [3.6878, 11.1458, 10.1664], [0.0, 6.6646, 6.5], [-1.8439, 3.7129, 6.5], [7.3756, 8.2012, 8.3332], [0.0, 3.72, 8.3332], [0.0, 6.6646, 10.1664], [-1.8439, 3.7129, 10.1664], [-1.8439, 9.0073, 6.5], [5.5317, 5.8585, 8.3332], [-1.8439, 9.0073, 10.1664], [1.8439, 9.0073, 6.5], [0.0, 13.2914, 8.3332], [1.8439, 9.0073, 10.1664], [-5.5317, 9.0073, 6.5], [1.8439, 5.8585, 8.3332], [-5.5317, 9.0073, 10.1664], [5.5317, 9.0073, 6.5], [-5.5317, 5.8585, 8.3332], [5.5317, 9.0073, 10.1664], [0.0, 1.5744, 6.5], [-1.8439, 5.8585, 8.3332], [0.0, 1.5744, 10.1664], [-3.6749, 8.2093, 12.0206], [-1.8439, 11.1458, 12.0474], [7.3756, 6.8316, 14.0844], [-3.7275, 11.1329, 13.8522], [-3.6857, 7.9271, 15.7808], [-0.0129, 8.2093, 12.0206], [1.7996, 11.1389, 12.021], [-7.3404, 6.7013, 13.8048], [0.0397, 11.1329, 13.8522], [-0.0023, 7.9271, 15.7808], [1.8892, 11.1707, 15.5066], [-7.3637, 8.2078, 12.0008], [3.7321, 3.706, 12.021], [3.6525, 6.7013, 13.8048], [1.8159, 3.7105, 13.8689], [-7.3988, 7.9764, 15.7767], [3.6425, 3.7378, 15.5065], [3.6759, 8.2077, 12.0008], [-3.6898, 3.7023, 11.98], [-3.6698, 6.6527, 13.8143], [3.7158, 11.1434, 13.8688], [3.7109, 7.9764, 15.7767], [-3.7017, 3.7601, 15.5398], [7.3756, 8.1323, 12.0538], [0.002, 3.7023, 11.98], [-0.0181, 6.6526, 13.8143], [-1.8439, 3.676, 13.9439], [7.3756, 6.0178, 17.2145], [0.0138, 3.7601, 15.5398], [5.5556, 5.8805, 12.0345], [-1.8439, 8.9602, 13.9069], [5.3611, 5.8411, 15.6211], [-0.0239, 13.3134, 12.0345], [1.8495, 8.9423, 13.9068], [0.1706, 13.274, 15.6211], [1.837, 5.8666, 11.9888], [-5.5373, 8.9423, 13.9068], [1.813, 5.8899, 15.5735], [-5.5248, 5.8666, 11.9888], [5.5099, 8.9586, 13.8762], [-5.5009, 5.8899, 15.5734], [-1.8439, 5.8622, 11.9876], [0.0218, 1.5257, 13.8762], [-1.844, 5.8773, 15.5976]]}}}}, "for reference, copper's vacancy on (111), calculated alike": {"migration barrier, eV": {"r²SCAN": 0.74, "PBEsol": 0.75, "RPBE": 0.63}, "activation energy, with its formation, eV": {"r²SCAN": 1.61, "PBEsol": 1.68, "RPBE": 1.35}}, "doubts": ["Some of these results are doubtful; see the notes after them."], "notes_on_the_results": {"doubts": ["In r²SCAN the Si adatom on (001) forms for under 0.15 eV, so in equilibrium this face wouldn't stay as it was cut."]}, "run_times": ["r²SCAN relaxation of the crystal, and its stresses in each functional, in the DFT code (6 atoms): 92 s on 16 vCPUs (AMD EPYC).", "r²SCAN relaxation of the clean face in the DFT code (18 atoms): 11 s on 16 vCPUs (AMD EPYC).", "r²SCAN relaxation, 5 runs (89 to 90 atoms): 38 to 83 s each on 16 vCPUs (Intel Xeon).", "r²SCAN single point, with a search for lower electronic states, in the DFT code, 12 runs (89 to 90 atoms): 197 to 938 s each on 16 vCPUs (AMD EPYC, AMD EPYC 9755, Intel Xeon).", "PBEsol single point, with a search for lower electronic states, in the DFT code, 12 runs (89 to 90 atoms): 127 to 388 s each on 16 vCPUs (AMD EPYC, AMD EPYC 9755, Intel Xeon, Intel Xeon 6975P-C, Intel Xeon Platinum 8488C).", "RPBE single point, with a search for lower electronic states, in the DFT code, 12 runs (89 to 90 atoms): 110 to 280 s each on 16 vCPUs (AMD EPYC, AMD EPYC 9R45, Intel Xeon, Intel Xeon 6975P-C).", "r²SCAN vibrations in the DFT code (90 atoms): 2,357 s on 16 vCPUs (Intel Xeon).", "search for forms and paths on a learned potential, 2 runs (89 atoms): 479 to 1,021 s each on 16 vCPUs (AMD EPYC, Intel Xeon).", "r²SCAN single points on proposed structures in the DFT code, 6 runs (89 atoms): 60 to 416 s each on 16 vCPUs (AMD EPYC, Intel Xeon).", "r²SCAN climbing-image elastic band in the DFT code, 3 runs (89 atoms): 253 to 445 s each on 16 vCPUs (AMD EPYC).", "r²SCAN climbing-image elastic band in the DFT code, 4 runs (89 atoms): 21 to 41 s each on one H100.", "r²SCAN relaxation (89 atoms): 11 s on one H100.", "r²SCAN vibrations, for some of the atoms, in the DFT code, 7 runs (89 atoms): 1,929 to 6,474 s each on 16 vCPUs (AMD EPYC, AMD EPYC 9755, Intel Xeon, Intel Xeon 6975P-C, Intel Xeon Platinum 8375C)."]}